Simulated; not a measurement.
{"formula": "NaMnAsO4", "space_group": "Pnma", "property": "band gap", "method": {"name": "HSE06, without phonons or spin–orbit coupling", "program": "dft", "known_error": "In our tests on eight chalcogenides of divalent manganese, HSE06 missed the measured gap by 0.3 eV on average, and was about 1 eV too narrow in the one oxide."}, "notes": ["Excitations within a partly filled d shell can absorb light far below this gap.", "Coordinates of k are in the reciprocal axes of the conventional cell.", "The remaining notes are on the crystal's structure and ground state.", "r²SCAN+U can choose the wrong magnetic order, or give one to a crystal that really has none."], "structure": {"cell": {"a": 10.846, "b": 6.384, "c": 5.165}, "sites": [["Na", "4a", 0, 0, 0], ["Mn", "4c", 0.2189, 0.25, 0.4929], ["As", "4c", 0.3963, 0.25, 0.9417], ["O", "4c", 0.0429, 0.25, 0.6718], ["O", "4c", 0.3902, 0.25, 0.2662], ["O", "8d", 0.1763, 0.5439, 0.2963]], "relaxed_in": "r²SCAN+U (U = 1.7 eV on Mn)", "starting_structure": "a measured one from the Crystallography Open Database"}, "values": {"band_gap_eV": 3.61, "gap_type": "indirect", "valence_top_at": "zone-boundary point k = (0, 0.5, 0)", "conduction_bottom_at": "Γ", "least_direct_gap_eV": 3.84, "least_direct_gap_at": "Γ", "sizes_of_the_largest_moments_within_atomic_spheres_μB": {"Mn": 4.24}}, "ground_state": {"method": "r²SCAN+U", "program": "dft", "energy_above_hull_meV_per_atom": 0, "band_gap_eV": 2.57, "magnetic_order": "antiferromagnetic"}, "run_times": {"this_property": ["HSE06 single point with band energies (28 atoms, 24 k-points, bands at 4 k-points, spin-polarised): 81 s on 16 vCPUs (AMD EPYC)."]}}